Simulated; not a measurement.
{"formula": "Y2Rh5AgB2", "space_group": "P4/mbm", "property": "optical response and colour of a metal", "method": {"name": "r²SCAN", "program": "dft", "known_error": "In our tests on 21 metals, its reflectance near 633 nm missed the measured one by 4 percentage points in the median, but by 19 to 28 in copper, TiN and AuAl₂, and in an earlier test by 38 in VN."}, "notes": ["The spectrum is that of independent particles, without local fields or spin–orbit coupling. The free electrons' damping isn't calculated, but taken as 0.1 eV. The transitions between bands are smeared by 0.1 eV, and their lifetimes, which would smooth peaks and dips, are left out.", "A reflectance is a flat surface's at normal incidence, and the colour is that of its mirror reflection in daylight. They and ε are means over polarisations. The film is free-standing and has that mean ε, and the sunlight is AM1.5G. The sphere is far smaller than the wavelength, and a value for a range is a mean over photon energy.", "The lowest plasmon is taken as the first energy at which ε₁ rises through zero with an ε₂ under 2, or under 5 if that zero is sharp. The strongest peak of energy loss can lie far higher. Over 8 eV ε₁ often grazes zero, so the plasmon can be many eV wide, and another zero could have counted. Its energy hasn't been tested against measurement."], "structure": {"cell": {"a": 9.558, "c": 3.197}, "sites": [["Y", "4g", 0.1765, 0.6765, 0], ["Rh", "2c", 0, 0.5, 0.5], ["Rh", "8j", 0.0706, 0.2267, 0.5], ["Ag", "2a", 0, 0, 0], ["B", "4g", 0.3772, 0.8772, 0]], "relaxed_in": "r²SCAN", "starting_structure": "a calculated one from the Alexandria database"}, "values": {"unscreened_plasma_energy_of_free_electrons_eV": 4.12, "least_unscreened_plasma_energy_over_polarisations_eV": 2.93, "polarisation_of_plasmon_and_onset": "along c", "lowest_plasmon_eV": 12.61, "interband_onset_eV": null, "reflectance_percent": {"450 nm": 47, "550 nm": 52, "633 nm": 60, "650 nm": 60}, "permittivity_at_633_nm": {"ε1": -4.4, "ε2": 21}, "interband_ε2": {"0.5 eV": 38, "0.75 eV": 35, "1 eV": 19, "1.25 eV": 21, "1.5 eV": 35, "2 eV": 20, "3 eV": 12, "5 eV": 10}, "plasmonic_quality_−ε1/ε2_at_633_nm": 0.21, "colour_CIELAB": {"L*": 78, "a*": 4, "b*": 6, "C*": 7}, "sunlight_absorbed_by_an_opaque_piece_percent": 43, "daylight_through_a_10_nm_film_percent": 26, "width_of_hyperbolic_range_eV": 0.0, "absorption_of_a_small_sphere_in_water_um2_per_um3": {"400 to 700 nm": 17, "700 to 1350 nm": 4.2}, "mean_interband_ε2_from_800_to_2500_nm": 28}, "ground_state": {"method": "r²SCAN", "program": "dft", "energy_above_hull_meV_per_atom": 74, "magnetic_order": "none"}, "notes_on_the_results": {"notes": ["The free electrons' plasma energy is 4.12 eV (2.9 across c and 5.8 along c). The plasmon is given for light polarised along c, where the crystal conducts best. That polarisation's ε₁ first rises through zero at 1.30 eV, but with an ε₂ of 26 that is too damped to count as a plasmon. The lowest zero that is sharp, or has little loss, is the plasmon at 12.61 eV.", "Up to 8 eV, the mean ε₂ of the transitions between bands has a local peak of 37 at 1.6 eV. For light polarised along c, the ε₂ of the transitions between bands is already over 1 at 0.3 eV, the lowest energy that is looked at, so no onset is given. A clear window, in which it stays under 1 just above the plasmon, is looked for only where the plasmon lies under 5 eV.", "At 633 nm, depending on the polarisation, it reflects 58% across c and 64% along c, a contrast of 7 points by the unrounded values.", "The absorption of a small sphere of it in water has no strong, clear peak between 0.5 and 5 eV, but rises to 49 μm² per μm³ by 5 eV. The sphere's plasmon needs ε₁ near −3.5 and a small ε₂.", "From 4.07 eV to 5.36 eV, ε₁ is negative for one polarisation and positive for another, and that is the widest of several such stretches. But to count as hyperbolic it has to be larger in size than ε₂ in both, and no such range is 0.05 eV wide. Within that stretch it comes nearest at 4.56 eV, where ε is 3.2 + 9.5i across c and −2.0 + 9.0i along c."]}, "run_times": {"this_property": ["r²SCAN single point with independent-particle optics (20 atoms, 224 k-points, 112-point k-mesh for the optics, 296 bands, k·p interpolation between the k-points): 5.4 min on 4 vCPUs (Intel Xeon)."]}}